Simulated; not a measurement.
{"formula": "MnNiAu", "space_group": "Cmcm", "property": "magnetic ground state among collinear orders", "method": {"name": "r²SCAN", "program": "dft", "known_error": "On metals of V to Ni other than oxides and halides in our tests, it told rightly whether a magnet has a net moment or is an antiferromagnet in 82 of 96, made strong magnets' net moments 14% too large on average, and gave moments to 13 of 22 that have no magnetic order. Its competing phases and elements may have used any of our builds. Put on one zero, their energies agreed within 0.13 meV per atom in nine of ten, but about one magnetic run in fifty ended in another state."}, "notes": ["The moments are spins alone, and a site's is that within a sphere whose radius is about 0.4 of its atom's shortest bond.", "The values with spin–orbit coupling rest on a further run, with no atom moved and the spins started along c. All the others leave it out.", "Plain r²SCAN's moments in the antiferromagnetic metals that we tested were about right where the measured ones are large, but 1 to 2 μB too high where those are about 2 μB or less. Plain r²SCAN also gives moments, small or large, to many metals that have no magnetic order.", "r²SCAN's large moments on Mn made several metals' volumes over 5% too large in our tests."], "caution": "Some of these results are doubtful; see the notes after them.", "structure": {"cell": {"a": 3.82, "b": 11.363, "c": 3.907}, "sites": [["Mn", "4c", 0, 0.1013, 0.25], ["Ni", "4c", 0, 0.7486, 0.25], ["Au", "4c", 0, 0.4094, 0.25]], "relaxed_in": "r²SCAN", "starting_structure": "a calculated one from the Alexandria database"}, "values": {"magnetic_order": "antiferromagnetic", "kind_of_order_is_decided_in_this_method": true, "net_moment_μB_per_formula_unit": 0.0, "site_moments_μB": {"Mn": [3.91, -3.91], "Ni": [0.63, -0.63], "Au": [0.03, -0.03]}, "with_spin_orbit": {"sizes_of_spin_moments_μB": {"Mn": 3.92, "Ni": 0.62}}, "without_it_on_the_same_k_points": {"sizes_of_spin_moments_μB": {"Mn": 3.92, "Ni": 0.62}}, "list_of_orders": [{"order": "the ground state's order (spins opposed in all of the Mn–Mn pairs at 3.06 Å, none at 3.82 Å, none at 4.32 Å and all at 6.02 Å)", "energy_meV_per_magnetic_atom": -15.8}, {"order": "parallel spins", "energy_meV_per_magnetic_atom": 0}, {"order": "spins opposed in all of the Mn–Mn pairs at 3.06 Å, all at 3.82 Å, half at 4.32 Å and half at 6.02 Å", "energy_meV_per_magnetic_atom": 13.4}, {"order": "spins opposed in all of the Mn–Mn pairs at 3.06 Å, none at 3.82 Å, all at 4.32 Å and none at 6.02 Å", "energy_meV_per_magnetic_atom": 21}]}, "ground_state": {"method": "r²SCAN", "program": "dft", "energy_above_hull_meV_per_atom": 68}, "notes_on_the_results": {"notes": ["By their coarse meshes of k-points, the list's energies can be several meV off.", "Spins are parallel out to 2.73 Å, and opposed in all of the Mn–Mn pairs at 3.02 Å and in none at 3.82 Å. The spins form (010) layers 1.7 to 2.3 Å apart, three up and three down.", "This is the lowest state found from ten collinear starts. The list's distances and energies, per Mn or Ni atom, are from rougher runs with fewer k-points, on the structure relaxed from parallel spins. With the two compared states relaxed and with the full k-points, this state lies 16.0 meV per Mn or Ni atom below parallel spins. The list leaves out further states, from +23 up."]}}